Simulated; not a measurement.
{"formula": "LuCd2SbO6", "space_group": "R3", "property": "orbital make-up of the electronic states", "method": {"name": "r²SCAN, with Löwdin's projections of the states", "program": "our DFT code", "known_error": "In our tests on 61 crystals, our DFT code and VASP agreed within 0.05 eV on a centre and 1 point on a share nine times in ten, but another choice of orbitals often changes a share by 10 to 60% of itself, and typically moves a centre by 0.1 eV, or by 0.3 for an early metal's d and 0.7 for a metal's p."}, "notes": ["Our DFT code projects the states on free atoms' orbitals, made orthogonal by Löwdin's method, and our own script averages over energy, so counts and shares are approximate.", "A shell's centre is the mean energy of the middle 80% of its filled states, over all its element's atoms, and its marks are the means around their 10% and 90% points. Its count includes its share of the bonds, so a formally empty shell has one too.", "What a shell has below the lowest energy that is counted, as in the 2s bands of N, O and F, is left out, so its count can be short.", "In our tests against measurement (in arXiv:1505.05245 and arXiv:2007.11150), r²SCAN put the d states of Zn and Cd 1.6 to 3.2 eV too high.", "Energies are from the valence-band top, and states are counted down to −12 eV, or −17 for Cd 4d and Sb 5s. A shell may have gaps between its marks, so its centre is a mean and needn't be a level. Weight in a distant band can pull a mark far out, and the centre too.", "The shares of the highest filled and the lowest empty state are means over any states that are degenerate with them. Those within 0.3 eV can differ, since a flatter band nearby can outweigh that state.", "The d shell of Lu is wide enough to take in part of the neighbours' states, so its weight in the filled states can be too high.", "r²SCAN puts Lu's filled 4f levels too high, so their centre is too shallow, and their share of the highest filled states can be too high.", "These states are calculated without spin–orbit coupling, which would split Lu 4f and Sb 5p.", "The remaining notes are on the crystal's structure and ground state.", "The gap of an oxide of Zn, Cd, In or tetravalent Sn in r²SCAN is often half the real one."], "caution": "Some of these results are doubtful; see the notes after them.", "structure": {"cell": {"a": 5.567, "c": 14.372}, "sites": [["Lu", "3a", 0, 0, 0], ["Cd", "3a", 0, 0, 0.2251], ["Cd", "3a", 0, 0, 0.7291], ["Sb", "3a", 0, 0, 0.5044], ["O", "9b", 0.0331, 0.6296, 0.2574], ["O", "9b", 0.0606, 0.3414, 0.0982]], "relaxed_in": "r²SCAN", "starting_structure": "a guess, made by putting other elements into another crystal's structure, and relaxing or resizing it with learned potentials"}, "values": {"filled_shells": {"Lu 5d": {"electrons_per_atom": 1.3, "centre_eV": -2.93, "lower_mark_eV": -5.5, "upper_mark_eV": -1.0}, "Lu 4f": {"electrons_per_atom": 14.0, "centre_eV": -1.55, "lower_mark_eV": -2.0, "upper_mark_eV": -0.9}, "Cd 4d": {"electrons_per_atom": 9.9, "centre_eV": -6.35, "lower_mark_eV": -6.7, "upper_mark_eV": -4.9}, "Sb 5s": {"electrons_per_atom": 0.7, "centre_eV": -7.64, "lower_mark_eV": -7.9, "upper_mark_eV": -6.1}, "Sb 5p": {"electrons_per_atom": 1.1, "centre_eV": -4.26, "lower_mark_eV": -6.1, "upper_mark_eV": -2.8}, "O 2p": {"electrons_per_atom": 5.1, "centre_eV": -2.05, "lower_mark_eV": -5.2, "upper_mark_eV": -0.4}}, "shares_within_0.3_eV_of_the_valence_band_top_percent": {"O 2p": 87, "Lu 4f": 6, "Cd 4d": 5, "Lu 5d": 1, "the rest": 2}, "shares_within_0.3_eV_of_the_conduction_band_bottom_percent": {"O 2p": 12, "Sb 5s": 8, "the rest": 80}, "shares_of_the_highest_filled_state_percent": {"O 2p": 90, "Cd 4d": 6, "Lu 4f": 3, "the rest": 1}, "shares_of_the_lowest_empty_state_percent": {"Sb 5s": 8, "O 2p": 8, "the rest": 84}}, "ground_state": {"method": "r²SCAN", "program": "our DFT code", "energy_above_hull_meV_per_atom": 0, "magnetic_order": "none"}, "notes_on_the_results": {"notes": ["The rest of the states lies in shells that aren't named, such as most elements' outer s, or in no orbital, as between the atoms. At the conduction-band bottom it is so large that the named shells are a poor description. Most metals' empty p shells aren't projected on, so their neighbours' counts and shares take in part of that weight."]}, "run_times": {"this_property": ["Our DFT code, r²SCAN single point with density of states (10 atoms, 6×6×6 k-mesh, 12×12×12 k-mesh for the density of states): 42 s on 16 vCPUs (Intel Xeon)."]}}